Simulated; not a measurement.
{"formula": "CaSn(SO4)3", "space_group": "R3c", "property": "infrared spectrum", "method": {"name": "r²SCAN, from the harmonic vibrations at Γ and the Born charges", "program": "dft", "known_error": "In our tests of r²SCAN on 200 measured infrared and Raman lines of 41 crystals, half of the frequencies were within 1.6% and nine in ten within 7%, soft ones worst, but no intensity was compared with a measurement."}, "notes": ["By symmetry, the optical modes are 16A1 + 33E, seen in both Raman and infrared spectra; and 17A2, seen in neither.", "Only a few kinds of bond are examined in naming a mode's motion, so it may also stretch others.", "The lines are at their harmonic, transverse frequencies. Stability away from Γ wasn't calculated. Intensities are areas, averaged over directions and for a mole of the formula as it's written. A relative one has the largest as 100, and is null where symmetry forbids the line. Brackets give the direction of the field that is absorbed. Only the main shares of the kinetic energy are given.", "The values leave out spin–orbit coupling.", "The remaining notes are on the crystal's structure and ground state.", "The gap in r²SCAN is typically 20 to 30% too narrow, by our tests."], "caution": "Some of these results are doubtful; see the notes after them.", "values": {"infrared_active_lines": 49, "strongest_line_cm-1": 966, "its_intensity_km_per_mol": 2577, "total_intensity_km_per_mol": 12473, "highest_polar_longitudinal_frequency_cm-1": 1325, "lines": [{"frequency_cm-1": 28, "symmetry": "E (⊥ c)", "relative_intensity": 0, "raman_active": true, "kinetic_energy": "O 97%", "motion": "turns SO₄ groups"}, {"frequency_cm-1": 46, "symmetry": "A2", "relative_intensity": null, "raman_active": false, "kinetic_energy": "O 93%", "motion": "turns SO₄ groups"}, {"frequency_cm-1": 59, "symmetry": "E (⊥ c)", "relative_intensity": 0, "raman_active": true, "kinetic_energy": "O 87%", "motion": "turns SO₄ groups"}, {"frequency_cm-1": 87, "symmetry": "A1 (∥ c)", "relative_intensity": 0, "raman_active": true, "kinetic_energy": "O 69%, S 24%", "motion": "shifts SO₄ groups"}, {"frequency_cm-1": 97, "symmetry": "A1 (∥ c)", "relative_intensity": 0, "raman_active": true, "kinetic_energy": "O 72%, Sn 17%", "motion": "turns SO₄ groups"}, {"frequency_cm-1": 98, "symmetry": "E (⊥ c)", "relative_intensity": 0, "raman_active": true, "kinetic_energy": "O 86%", "motion": "turns SO₄ groups"}, {"frequency_cm-1": 106, "symmetry": "A2", "relative_intensity": null, "raman_active": false, "kinetic_energy": "O 73%, S 17%"}, {"frequency_cm-1": 107, "symmetry": "E (⊥ c)", "relative_intensity": 0, "raman_active": true, "kinetic_energy": "O 68%, S 17%"}, {"frequency_cm-1": 122, "symmetry": "E (⊥ c)", "relative_intensity": 0, "raman_active": true, "kinetic_energy": "O 70%, S 18%"}, {"frequency_cm-1": 127, "symmetry": "E (⊥ c)", "relative_intensity": 0, "raman_active": true, "kinetic_energy": "O 79%"}, {"frequency_cm-1": 129, "symmetry": "E (⊥ c)", "relative_intensity": 0, "raman_active": true, "kinetic_energy": "O 64%, S 21%", "motion": "shifts SO₄ groups"}, {"frequency_cm-1": 138, "symmetry": "A1 (∥ c)", "relative_intensity": 0, "raman_active": true, "kinetic_energy": "O 80%, S 18%"}, {"frequency_cm-1": 141, "symmetry": "A2", "relative_intensity": null, "raman_active": false, "kinetic_energy": "O 79%, S 20%", "motion": "shifts SO₄ groups"}, {"frequency_cm-1": 146, "symmetry": "A1 (∥ c)", "relative_intensity": 2, "raman_active": true, "kinetic_energy": "O 65%, Sn 23%"}, {"frequency_cm-1": 147, "symmetry": "E (⊥ c)", "relative_intensity": 6, "raman_active": true, "kinetic_energy": "O 80%", "motion": "turns SO₄ groups"}, {"frequency_cm-1": 154, "symmetry": "E (⊥ c)", "relative_intensity": 3, "raman_active": true, "kinetic_energy": "O 67%"}, {"frequency_cm-1": 162, "symmetry": "A2", "relative_intensity": null, "raman_active": false, "kinetic_energy": "O 86%", "motion": "turns SO₄ groups"}, {"frequency_cm-1": 170, "symmetry": "A1 (∥ c)", "relative_intensity": 5, "raman_active": true, "kinetic_energy": "O 82%", "motion": "turns SO₄ groups"}, {"frequency_cm-1": 178, "symmetry": "E (⊥ c)", "relative_intensity": 0, "raman_active": true, "kinetic_energy": "O 68%, S 27%", "motion": "shifts SO₄ groups"}, {"frequency_cm-1": 184, "symmetry": "A2", "relative_intensity": null, "raman_active": false, "kinetic_energy": "O 56%, Ca 19%, S 19%", "motion": "shifts SO₄ groups"}, {"frequency_cm-1": 209, "symmetry": "A2", "relative_intensity": null, "raman_active": false, "kinetic_energy": "Sn 70%, O 19%"}, {"frequency_cm-1": 212, "symmetry": "E (⊥ c)", "relative_intensity": 1, "raman_active": true, "kinetic_energy": "Sn 77%"}, {"frequency_cm-1": 251, "symmetry": "E (⊥ c)", "relative_intensity": 15, "raman_active": true, "kinetic_energy": "Ca 74%, O 17%"}, {"frequency_cm-1": 254, "symmetry": "A1 (∥ c)", "relative_intensity": 10, "raman_active": true, "kinetic_energy": "Ca 62%, O 33%"}, {"frequency_cm-1": 255, "symmetry": "E (⊥ c)", "relative_intensity": 10, "raman_active": true, "kinetic_energy": "Ca 59%, O 32%"}, {"frequency_cm-1": 261, "symmetry": "A2", "relative_intensity": null, "raman_active": false, "kinetic_energy": "Ca 58%, O 21%, Sn 16%"}, {"frequency_cm-1": 337, "symmetry": "E (⊥ c)", "relative_intensity": 0, "raman_active": true, "kinetic_energy": "O 91%"}, {"frequency_cm-1": 366, "symmetry": "A2", "relative_intensity": null, "raman_active": false, "kinetic_energy": "O 88%"}, {"frequency_cm-1": 389, "symmetry": "A1 (∥ c)", "relative_intensity": 8, "raman_active": true, "kinetic_energy": "O 77%, Sn 19%", "motion": "stretches Sn–O"}, {"frequency_cm-1": 391, "symmetry": "E (⊥ c)", "relative_intensity": 6, "raman_active": true, "kinetic_energy": "O 86%"}, {"frequency_cm-1": 400, "symmetry": "E (⊥ c)", "relative_intensity": 9, "raman_active": true, "kinetic_energy": "O 88%", "motion": "bends SO₄ groups"}, {"frequency_cm-1": 415, "symmetry": "E (⊥ c)", "relative_intensity": 0, "raman_active": true, "kinetic_energy": "O 99%", "motion": "bends SO₄ groups"}, {"frequency_cm-1": 420, "symmetry": "A2", "relative_intensity": null, "raman_active": false, "kinetic_energy": "O 97%", "motion": "bends SO₄ groups"}, {"frequency_cm-1": 426, "symmetry": "A1 (∥ c)", "relative_intensity": 1, "raman_active": true, "kinetic_energy": "O 97%", "motion": "bends SO₄ groups"}, {"frequency_cm-1": 464, "symmetry": "E (⊥ c)", "relative_intensity": 0, "raman_active": true, "kinetic_energy": "O 99%", "motion": "bends SO₄ groups"}, {"frequency_cm-1": 465, "symmetry": "A1 (∥ c)", "relative_intensity": 0, "raman_active": true, "kinetic_energy": "O 99%", "motion": "bends SO₄ groups"}, {"frequency_cm-1": 468, "symmetry": "E (⊥ c)", "relative_intensity": 0, "raman_active": true, "kinetic_energy": "O 97%", "motion": "bends SO₄ groups"}, {"frequency_cm-1": 472, "symmetry": "A2", "relative_intensity": null, "raman_active": false, "kinetic_energy": "O 97%", "motion": "bends SO₄ groups"}, {"frequency_cm-1": 565, "symmetry": "E (⊥ c)", "relative_intensity": 0, "raman_active": true, "kinetic_energy": "O 73%, S 27%", "motion": "bends SO₄ groups"}, {"frequency_cm-1": 571, "symmetry": "A1 (∥ c)", "relative_intensity": 2, "raman_active": true, "kinetic_energy": "O 72%, S 27%", "motion": "bends SO₄ groups"}, {"frequency_cm-1": 575, "symmetry": "E (⊥ c)", "relative_intensity": 4, "raman_active": true, "kinetic_energy": "O 72%, S 26%", "motion": "bends SO₄ groups"}, {"frequency_cm-1": 579, "symmetry": "A2", "relative_intensity": null, "raman_active": false, "kinetic_energy": "O 75%, S 25%", "motion": "bends SO₄ groups"}, {"frequency_cm-1": 591, "symmetry": "E (⊥ c)", "relative_intensity": 0, "raman_active": true, "kinetic_energy": "O 67%, S 33%", "motion": "bends SO₄ groups"}, {"frequency_cm-1": 608, "symmetry": "E (⊥ c)", "relative_intensity": 1, "raman_active": true, "kinetic_energy": "O 63%, S 34%", "motion": "bends SO₄ groups"}, {"frequency_cm-1": 608, "symmetry": "A1 (∥ c)", "relative_intensity": 0, "raman_active": true, "kinetic_energy": "O 64%, S 33%", "motion": "bends SO₄ groups"}, {"frequency_cm-1": 611, "symmetry": "A2", "relative_intensity": null, "raman_active": false, "kinetic_energy": "O 66%, S 34%", "motion": "bends SO₄ groups"}, {"frequency_cm-1": 651, "symmetry": "A1 (∥ c)", "relative_intensity": 2, "raman_active": true, "kinetic_energy": "O 70%, S 30%", "motion": "bends SO₄ groups"}, {"frequency_cm-1": 662, "symmetry": "E (⊥ c)", "relative_intensity": 2, "raman_active": true, "kinetic_energy": "O 70%, S 29%", "motion": "bends SO₄ groups"}, {"frequency_cm-1": 670, "symmetry": "A2", "relative_intensity": null, "raman_active": false, "kinetic_energy": "O 69%, S 27%", "motion": "bends SO₄ groups"}, {"frequency_cm-1": 672, "symmetry": "E (⊥ c)", "relative_intensity": 5, "raman_active": true, "kinetic_energy": "O 71%, S 26%", "motion": "bends SO₄ groups"}, {"frequency_cm-1": 910, "symmetry": "E (⊥ c)", "relative_intensity": 0, "raman_active": true, "kinetic_energy": "O 59%, S 41%", "motion": "stretches S–O antisymmetrically"}, {"frequency_cm-1": 966, "symmetry": "E (⊥ c)", "relative_intensity": 100, "raman_active": true, "kinetic_energy": "O 66%, S 34%", "motion": "stretches S–O antisymmetrically"}, {"frequency_cm-1": 968, "symmetry": "A1 (∥ c)", "relative_intensity": 79, "raman_active": true, "kinetic_energy": "O 63%, S 37%", "motion": "stretches S–O antisymmetrically"}, {"frequency_cm-1": 1022, "symmetry": "A2", "relative_intensity": null, "raman_active": false, "kinetic_energy": "O 90%", "motion": "stretches S–O"}, {"frequency_cm-1": 1023, "symmetry": "E (⊥ c)", "relative_intensity": 40, "raman_active": true, "kinetic_energy": "O 86%", "motion": "stretches S–O"}, {"frequency_cm-1": 1029, "symmetry": "E (⊥ c)", "relative_intensity": 4, "raman_active": true, "kinetic_energy": "O 90%", "motion": "stretches S–O"}, {"frequency_cm-1": 1063, "symmetry": "A1 (∥ c)", "relative_intensity": 4, "raman_active": true, "kinetic_energy": "O 95%", "motion": "stretches S–O"}, {"frequency_cm-1": 1150, "symmetry": "A2", "relative_intensity": null, "raman_active": false, "kinetic_energy": "O 66%, S 34%", "motion": "stretches S–O antisymmetrically"}, {"frequency_cm-1": 1173, "symmetry": "E (⊥ c)", "relative_intensity": 12, "raman_active": true, "kinetic_energy": "O 70%, S 30%", "motion": "stretches S–O antisymmetrically"}, {"frequency_cm-1": 1181, "symmetry": "A2", "relative_intensity": null, "raman_active": false, "kinetic_energy": "O 67%, S 33%", "motion": "stretches S–O antisymmetrically"}, {"frequency_cm-1": 1183, "symmetry": "E (⊥ c)", "relative_intensity": 52, "raman_active": true, "kinetic_energy": "O 67%, S 32%", "motion": "stretches S–O antisymmetrically"}, {"frequency_cm-1": 1241, "symmetry": "A1 (∥ c)", "relative_intensity": 2, "raman_active": true, "kinetic_energy": "O 62%, S 38%", "motion": "stretches S–O antisymmetrically"}, {"frequency_cm-1": 1259, "symmetry": "E (⊥ c)", "relative_intensity": 13, "raman_active": true, "kinetic_energy": "O 57%, S 43%", "motion": "stretches S–O antisymmetrically"}, {"frequency_cm-1": 1278, "symmetry": "A1 (∥ c)", "relative_intensity": 42, "raman_active": true, "kinetic_energy": "O 58%, S 42%", "motion": "stretches S–O antisymmetrically"}, {"frequency_cm-1": 1282, "symmetry": "E (⊥ c)", "relative_intensity": 36, "raman_active": true, "kinetic_energy": "O 57%, S 43%", "motion": "stretches S–O antisymmetrically"}, {"frequency_cm-1": 1351, "symmetry": "A2", "relative_intensity": null, "raman_active": false, "kinetic_energy": "O 57%, S 43%", "motion": "stretches S–O antisymmetrically"}]}, "structure": {"cell": {"a": 8.771, "c": 23.347}, "sites": [["Ca", "6a", 0, 0, -0.0019], ["Sn", "6a", 0, 0, 0.2083], ["S", "18b", 0.0803, 0.3644, 0.2786], ["O", "18b", 0.101, 0.2096, 0.2628], ["O", "18b", 0.0703, 0.4294, 0.6322], ["O", "18b", 0.1308, 0.4866, 0.2315], ["O", "18b", 0.2111, 0.4408, 0.3277]], "relaxed_in": "r²SCAN", "starting_structure": "a calculated one from the Materials Project"}, "ground_state": {"method": "r²SCAN", "program": "dft", "energy_above_hull_meV_per_atom": 0, "magnetic_order": "none"}, "notes_on_the_results": {"notes": ["The Born charges, as means over directions and each element's atoms, are 2.66 for Ca, 4.52 for Sn, 3.81 for S and −1.55 for O. A line's dipole needn't follow from the mean Born charges, since their principal values run from 3.15 to 4.68 for S and from −3.46 to −0.76 for O.", "The lowest vibration at Γ, at 28 cm⁻¹, is too near zero to tell whether the crystal would distort.", "The remaining notes are on the crystal's structure and ground state.", "The crystal's relaxation moved far from the starting structure."]}, "run_times": {"this_property": ["r²SCAN DFPT Γ-point phonons, permittivity and Born charges with their ground state (34 atoms, 25 k-points, further k-points of its own for the field's response): 83 s on 16 vCPUs (AMD EPYC)."]}}